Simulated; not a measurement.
{"formula": "SbI3", "space_group": "R-3", "property": "point defect", "of": {"defect": "interstitial H"}, "method": {"name": "HSE06 supercell at one k-point, with the atoms held where r²SCAN+rVV10 left them after a search in PBEsol, and corrected for its size", "program": "VASP 6.6.1, with our DFT code for the band gap and the permittivities, and pydefect 0.10.1 for the correction", "known_error": "Hydrogen's levels were 0.09 eV from measured ones on average in eight semiconductors."}, "notes": ["Charges from +1 to −1 were calculated, in a supercell of 48 atoms whose images lie 13.3 Å apart. There, at one mean-value k-point, away from Γ, VASP relaxed eleven defect structures with PBEsol, and then, with r²SCAN+rVV10, the best at each charge that the defect held. A relaxation stops, often at its first step in the second functional, once it is predicted to gain under 4 meV more in the first or 8 meV in the second, and that gain is counted. One that runs out of steps may have up to 50 meV left. The size correction (after Kumagai and Oba) uses a static permittivity of 7 to 22 by axis.", "Only the nearest neighbours are listed, so longer bonds may be left out.", "The remaining notes are on the crystal's structure and ground state.", "The gap of a halide in r²SCAN+rVV10 is typically 25 to 35% too narrow, by our tests.", "With spin–orbit coupling a gap in r²SCAN+rVV10 is usually too narrow, so it needn't be nearer the real one than the gap without."], "caution": "Some of these results are doubtful; see the notes after them.", "values": {"host_band_gap_eV": 2.61, "stable_charges": [1, -1], "transition_levels": [{"charges": "+1/-1", "above_valence_band_eV": 1.31, "below_conduction_band_eV": 1.3}]}, "structure": {"cell": {"a": 7.424, "c": 20.703}, "sites": [["Sb", "6c", 0, 0, 0.1683], ["I", "18f", 0.0058, 0.3366, 0.919]], "relaxed_in": "r²SCAN+rVV10", "starting_structure": "a measured one from the Crystallography Open Database"}, "ground_state": {"method": "r²SCAN+rVV10", "program": "our DFT code", "energy_above_hull_meV_per_atom": 0, "magnetic_order": "none"}, "notes_on_the_results": {"notes": ["VASP then ran HSE06 on three of the defect's structures and on the perfect cell, with the atoms held. Those are the states that were stable in r²SCAN or might become so, and the hybrid hasn't tested any other charge. The valence-band top is the perfect cell's highest level, moved by r²SCAN's step from its k-point to the true top, and the gap of 2.6 eV is HSE06's by our DFT code. These values leave out spin–orbit coupling, which narrows the ground state's gap by 0.41 eV.", "As the Fermi level rises through the gap, the defect's charge goes from +1 to −1. (+1/−1) lies 1.31 eV above the valence-band top and 1.30 eV below the conduction-band bottom. It takes more than one electron at once (negative U), and there the charge 0 lies 0.58 eV higher.", "Counting from the valence-band top, the study from r²SCAN+rVV10's energies, in the same gap, has (+1/−1) at 1.31 eV.", "At a charge of +1, it has 1 I at 1.70 Å. At a charge of −1, it has 1 Sb at 1.74 Å, and one Sb atom has moved 1.0 Å towards it.", "Not every starting structure settled in the search for a distortion that traps a hole at a charge of −1, so a lower state at a charge of 0 may have been missed.", "HSE06 often makes so wide a gap too narrow, by a few tenths of an eV or, in the widest, by over 2 eV, so levels may lie further from one edge or both than is given, and one just inside the true gap may be missed."]}, "run_times": {"this_property": ["Our DFT code, r²SCAN single point, 2 runs (8 atoms): 9 s (3×3×3 k-mesh) and 13 s (5×5×5 k-mesh) on 4 vCPUs (AMD EPYC).", "Our DFT code, r²SCAN single point with band energies, 3 runs (8 atoms, 3×3×3 k-mesh): from 11 s (bands at 15 k-points) to 17 s (bands at 51 k-points) on 4 vCPUs (AMD EPYC), summing to 43 s.", "Our DFT code, HSE06 single point with band energies (8 atoms, 3×3×3 k-mesh, bands at 6 k-points): 50 s on 16 vCPUs (AMD EPYC).", "Our DFT code, r²SCAN single point with band energies (8 atoms, 4×4×4 k-mesh, bands at 4 k-points): 12 s on 4 vCPUs (AMD EPYC).", "Our DFT code, r²SCAN DFPT Γ-point phonons, permittivity and Born charges with their ground state (8 atoms, 4×4×4 k-mesh, further k-points of its own for the field's response): 23 s on 16 vCPUs (AMD EPYC).", "pydefect, finite-size charge corrections, 22 runs: 2 to 3 s each on 4 vCPUs, summing to 45 s.", "Its runs, timed or not, include those on the perfect crystal, and the semilocal search for the defect's structures."]}}